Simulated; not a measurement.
{"film": "amorphous In–Hf–Zn oxide (In:Hf:Zn = 3:1:2)", "defect": "one added H", "series": "Added H atoms in amorphous In–Hf–Zn oxide (In:Hf:Zn = 3:1:2), from site to site", "method": "Plane-wave PAW DFT in our DFT code, at the one k-point (¼, ¼, ¼) and at the film's own fixed lattice. r²SCAN found the structures, with the middle of a smooth cutoff at 330 eV in the searches and then at 540 eV. HSE06, DD-PBE0 and HISS are single points at those structures, at 510 eV. DD-PBE0 has 1/ε∞ = 0.251 of exact exchange, by the film's calculated ε∞, and HISS is a double range-separated hybrid. An even number of electrons was relaxed without spin, and then tested for a lower magnetic state in r²SCAN, but in the hybrids only at saddles with a narrow gap. \"HSE06, relaxed\" is no single point, but has each structure converged again in HSE06. At each charge DFT relaxed starting structures about the site, and for a full shell that stayed there a learned potential proposed more. The lowest form at the site was taken, which needn't be the lowest in the cell. Where hops were searched, it then settled, step by step, into any lower minimum that it reaches with its electrons kept, either over less than 0.2 eV or, if that minimum is no hop away, by a way no higher than its lowest hop. Values are for the settled form unless they say otherwise. H was searched throughout one sphere, of radius 3.5 Å about an O, so its forms lie at different places. At +1 it's a hydroxyl. At −1 it was searched as H⁻ on metal, and separately as a hydroxyl beside two electrons that metals trap within 4.2 Å of the H, and a level takes the lower of those in each method unless it says otherwise. That second search mostly began by drawing two metals together as the O between them made way, or by making room for a lone pair on any Sn, Sb or Ge. It had no learned potential, hops or settling, so how fast its form arises is unknown, and charge 0 wasn't started from it. A formation energy has the Fermi level at the conduction edge, counts O from ½O₂ and H from ½H₂ at rest, and has Kumagai and Oba's correction for a charge's images. A level (q/q′) is the Fermi level at which those charges tie. Levels are counted from the same method's conduction edge in the perfect cell, with its atoms at rest, so a negative one is in the gap and a positive one in the band. That edge is at Γ, from a 2×2×2 mesh. Electrons that spread over more than a quarter of the atoms are the band's, and give no value. Atoms' shares and charges, lengths and harmonic wavenumbers are r²SCAN's. A free energy adds the ideal gas and three modes for each atom that comes or goes, and no other change in the film's vibrations or edges. To see whether the glass itself had relaxed, each full shell's form was undone, with any missing O put back in the best of up to 25 holes. A form one hop away wasn't, and may include such a gain. It's the end of one of the lowest few hops, and others may end lower. A metal counts as bonded to O and to H within 2.65 and 2.45 Å for In, 2.75 and 2.45 Å for Hf and 2.5 and 2.25 Å for Zn. A bond to O is broken or made if it passes that by 0.15 Å on both sides. Coordinates are in Å from the O, the vacant site, the H or the middle of two H.", "film's_making": "The film is modelled by 6 cubic and periodic cells of 145 atoms, with no surface and no hydrogen of their own. They're fully oxidised (In at +3, Hf at +4, Zn at +2), so no cation dopes them, and they have no carriers. A learned potential cooled each from a melt, at 30 K/ps from 1,900 to 700 K, at no pressure. Its cations began mixed at random, and cells so small can't show whether they would separate. 1 more of this film's cells was dropped for beginning to crystallise. r²SCAN relaxed the cells to zero pressure, though a cube keeps a shear stress, mostly of 1 to 2 GPa, and aged them: it put a vacancy (neutral, and +2) or a proton at each O, or a hydride beside each metal atom, relaxed, undid that and relaxed again, and kept forms that were over 0.04 eV lower with no O–O or metal–metal bond. A wider search can still find lower ones. A sputtered or ALD film isn't made so, and its structure may differ.", "known_errors": "A random sample of defects was repeated, across some tens of amorphous oxides of In or Sn with various other cations. At the same structures, 34 r²SCAN levels differed in VASP by 0.03 eV, and 70 formation energies by 0.05 (root mean squares; 2 and 4% of the gap). From each method's conduction edge, 136 levels lay on average 0.53 eV higher in r²SCAN than in the RPA with G₀W₀'s edge, and 0.38 higher in HSE06 (20 and 14% of G₀W₀'s gap). DD-PBE0's and HISS's differed from the RPA's by 2 and 4% of it (root mean squares), though their gaps are 19 and 23% wider. None of those was a one-electron level, or that of a hydroxyl's own search. At 16 sites in ten oxides with other cations than In, Ga and Zn, about 50% more starts were added to r²SCAN's search for a hydroxyl at −1. Fourteen kept their energy within 0.05 eV. One came out 0.09 eV higher, and one 0.74 lower, which lowers its level by about a third of r²SCAN's gap. The following tests are of the same methods in amorphous In–Ga–Zn oxides. At 34 sites r²SCAN's search was repeated with twice the effort and another seed. Of their 60 forms, 49 kept their energy within 0.05 eV. Seven came out lower, by up to 0.4 eV (about 30% of r²SCAN's gap), and four higher, by up to 0.75. Forms in five compositions were relaxed again in cells eight times as large, in r²SCAN at the lower cutoff and with no new search. Some bare vacancies then gave their electrons to the band, and fell by 0.4 to 1.5 eV (30% of r²SCAN's gap or more), so the small cell can hold forms that a film wouldn't. They were all three neutral ones whose filled level lay within 0.3 eV of the conduction edge, three of 13 from there to 0.7, and seven of nine at +1 within 0.6, but none of 13 deeper forms. With electrons kept at the defect, 39 levels moved by 0.05 eV (root mean square; 4% of that gap), and 81 formation energies by 0.06, but 20 others, in which more than five atoms move over 0.5 Å, by 0.18 (15%). Those tests were made before the hydroxyl was searched at −1. With about twice the starts its energy stayed within 0.05 eV at 17 of 24 sites, fell at six, by up to 0.3 eV (about 25% of r²SCAN's gap), and rose at one, by 0.4. A site then also starts from the whole cell's other minima, which lowered about one in eight, by a median of 0.3 eV and up to 1.2. Others may be missed by as much. In cells eight times as large, 20 forms with two electrons trapped beside one H were relaxed again too. Five of the nine whose filled level lay over r²SCAN's conduction edge or within 0.3 eV of it gave them to the band, but none of 11 deeper ones. With their electrons kept, their levels moved by 0.05 eV (root mean square; 3% of r²SCAN's gap). With the hydroxyl, 13 r²SCAN levels differed in VASP by 0.02 eV (2% of the gap), and 11 lay on average 0.57 eV over the RPA's, HSE06's 0.36 over, DD-PBE0's 0.04 under and HISS's 0.06 over (19, 12, 1 and 2% of G₀W₀'s gap). The correction for images puts its whole charge at the H, which by a model of two point charges lowers its level by about 0.02 eV.", "lab_check": "Nothing that this method gives for defects in this film has been checked against measurements. Against six measured amorphous oxides with Sn or Mg, HSE06's gaps were on average 31% too narrow, and HISS's and DD-PBE0's 12 and 15% off (root mean squares). What follows is of the same method in oxides of In, Ga and Zn alone. We found no measured thermodynamic level or formation energy of this defect in an amorphous film, so those and their trends with composition are unchecked. r²SCAN and HSE06 make H a shallow donor in crystalline ZnO, In₂O₃ and β-Ga₂O₃, as H or muonium is observed to be, while DD-PBE0 and HISS put its (+1/−1) level 0.3 eV under β-Ga₂O₃'s conduction edge. In dense amorphous InGaZnO₄ each method makes the lowest H⁺ stabler than the lowest H⁻ up to the conduction edge, in all eight cells, and in HSE06 no neutral atom was stable at any of 58 sites, as measured carriers and muons imply. A hydroxyl beside two trapped electrons, which was searched after that check, is stabler than the cell's lowest H⁺ at the edge in one of them in DD-PBE0 and HISS, and in none in r²SCAN or HSE06. With no bar set, H⁻'s filled level there (at the 50 or so sites where it stood out from the valence band) was on average 27% shallower in HSE06 than a measured state that grows with H but may be OH's, and 3 to 6% deeper in HISS and DD-PBE0. Five of hydrogen's harmonic wavenumbers in crystalline ZnO and In₂O₃ were 5.3% from measured ones in r²SCAN (root mean square, with the stretches' anharmonicity taken out), which just misses our bar of 5%. HSE06's gap of amorphous InGaZnO₄ is 21% under measured ones, and DD-PBE0's and HISS's are 8 to 9% over.", "cell": {"atoms": "In30 Hf10 Zn20 O85", "side_Å": 12.27, "film's_density_g/cm³": 7.16}, "site": "cell 4, site 125, an O that was chosen at random, apart from its cell's others", "cell's_gap_eV": {"r²SCAN": 1.33, "HSE06": 2.31, "DD-PBE0": 3.03, "HISS": 3.18, "HSE06, relaxed": 2.39}, "calculated_static_permittivity_in_the_correction": 17.2, "charges": [{"charge": "+1", "starting_structures": "60, of which 11 went to another place or bonding", "hydrogen_is": "a hydroxyl", "hydrogen": [{"nearest_O_Å": 0.992, "next_O_Å": 1.68, "between_those_O_Å": 2.55, "nearest_O's_metals": "Zn at 1.97 Å (4 O), In at 2.18 Å (5 O), In at 2.52 Å (6 O)", "Bader_charge_e": 0.62}], "from_the_chosen_site_Å": 1.84, "film's_change": {"furthest_move": "Zn by 1.47 Å", "move_over_0.5_Å": "1 Zn, 2 O and 1 In", "bonds_broken": "1 In–O and 2 Zn–O", "bonds_made": "3 In–O and 1 Zn–O"}, "atoms_within_3.5_Å_xyz": "H 0.00 0.00 0.00; O -0.23 0.18 -0.95; O 0.21 -1.18 1.17; In 0.09 -1.89 -1.54; O -0.62 1.95 1.35; Zn 0.97 1.51 -1.74; In -2.19 1.43 0.03; Hf 2.23 -1.26 1.33; O -2.39 0.05 1.71; O 2.09 2.15 -0.33; Hf -1.21 -1.33 2.53; O 1.76 -2.63 -0.29; O 2.38 0.69 2.00; Hf 1.29 2.50 1.52; O -3.09 0.21 -1.40; O 3.40 -0.58 -0.42", "H's_wavenumbers_cm⁻¹": [3204, 1068, 952], "formation_energy_eV": {"r²SCAN": -0.63, "HSE06": -0.45, "DD-PBE0": -0.13, "HISS": -0.09, "HSE06, relaxed": -0.4}, "of_which_the_images'_correction_in_r²SCAN_eV": 0.1, "to_add_for_a_free_energy_eV": {"for its H, against 0.05 bar of H₂": {"100 °C": 0.44}}}, {"charge": "0", "searched_without": "any start from the hydroxyl beside trapped electrons, which with one electron may be a form too, and the lowest", "starting_structures": "2, of which 1 trapped their charge elsewhere in the film and 1 gave electrons to the conduction band", "no_form": "r²SCAN found none here, and the hybrids weren't tried."}, {"charge": "−1", "searched_as": "H⁻ on metal", "starting_structures": "45, of which 6 went to another place or bonding and 7 gave electrons to the conduction band", "hydrogen_is": "H on metal", "hydrogen": [{"nearest_O_Å": 2.735, "its_metals": "Zn at 1.64 Å (3 O), In at 1.94 Å (4 O)", "Bader_charge_e": -0.47}], "from_the_chosen_site_Å": 3.14, "film's_change": {"furthest_move": "O by 1.18 Å", "move_over_0.5_Å": "3 O and 1 Zn", "bonds_broken": "1 In–O and 3 Zn–O", "bonds_made": "1 In–O and 2 Zn–O"}, "atoms_within_3.5_Å_xyz": "H 0.00 0.00 0.00; Zn -1.50 -0.65 -0.07; In 0.75 1.72 0.48; O 0.07 1.17 2.47; O 2.43 1.17 -0.56; O -0.32 2.46 -1.26; In 2.52 -0.82 -0.98; O -1.41 -2.55 0.03; O -1.15 -0.87 -2.57; O -2.55 -0.20 1.71; O 2.56 -0.30 1.73; Zn 0.35 -2.98 0.97; O 1.44 -0.20 -2.81; In -0.29 1.13 -2.94; O 1.71 -2.64 -0.47; O -3.09 0.27 -0.82; O -0.09 -1.92 2.61; Hf 1.22 -0.39 3.14; Zn -1.89 1.36 2.60", "H's_wavenumbers_cm⁻¹": [1634, 810, 635], "formation_energy_eV": {"r²SCAN": 0.31, "HSE06": 0.24, "DD-PBE0": -0.09, "HISS": -0.12, "HSE06, relaxed": 0.2}, "of_which_the_images'_correction_in_r²SCAN_eV": 0.07, "to_add_for_a_free_energy_eV": {"for its H, against 0.05 bar of H₂": {"100 °C": 0.31}}}, {"charge": "−1", "searched_as": "a hydroxyl beside two trapped electrons", "starting_structures": "96, of which 19 went to another place or bonding, 32 gave electrons to the conduction band and 6 trapped their charge elsewhere in the film", "hydrogen_is": "a hydroxyl", "hydrogen": [{"nearest_O_Å": 0.981, "next_O_Å": 1.79, "between_those_O_Å": 2.66, "nearest_O's_metals": "Zn at 1.96 Å (4 O), In at 2.23 Å (5 O), In at 2.25 Å (5 O)", "Bader_charge_e": 0.58}], "trapped_electrons": {"of_the_highest_filled_level": "In with 3 O has 21% (and gains 0.63 e), In with 5 O has 16% (and gains 0.48 e)", "closest_of_those_metals": "In–In at 2.81 Å, against 3.48 in the perfect film"}, "from_the_chosen_site_Å": 1.88, "film's_change": {"furthest_move": "O by 2.86 Å", "move_over_0.5_Å": "10 O, 1 Zn and 1 In", "bonds_broken": "3 In–O and 6 Zn–O", "bonds_made": "3 In–O and 4 Zn–O"}, "atoms_within_3.5_Å_xyz": "H 0.00 0.00 0.00; O -0.37 0.19 -0.89; O -0.21 -0.93 1.51; In -2.26 0.80 0.15; Zn 0.55 1.72 -1.68; In -0.83 -1.97 -1.33; Hf 1.77 -1.11 1.55; O 1.16 -2.42 -0.11; O 1.56 2.27 -0.17; O -1.13 2.14 1.32; O -2.45 -1.32 0.01; O 2.92 -0.49 -0.25; O 1.86 0.86 2.21; Hf 0.79 2.66 1.64; Hf -1.77 -1.29 2.65", "H's_wavenumbers_cm⁻¹": [3418, 1019, 858], "trapped_electrons'_Kohn–Sham_level_eV": {"r²SCAN": -1.0, "HSE06": -1.63, "DD-PBE0": -2.31, "HISS": -2.19, "HSE06, relaxed": -1.65}, "formation_energy_eV": {"r²SCAN": 0.24, "HSE06": 0.1, "DD-PBE0": -0.23, "HISS": -0.08, "HSE06, relaxed": 0.06}, "of_which_the_images'_correction_in_r²SCAN_eV": 0.03, "relaxed_at_+1,_in_r²SCAN_at_the_lower_cutoff": {"over_the_form_given_at_+1_eV": 1.68, "film's_furthest_atom_from_its_first_place_Å": 2.73}}], "level_(+1/−1)_from_the_conduction_edge_eV": {"r²SCAN": 0.43, "HSE06": 0.27, "DD-PBE0": -0.05, "HISS": -0.02, "HSE06, relaxed": 0.23}, "that_level_with_each_form_at_−1_eV": {"searched as H⁻ on metal": {"r²SCAN": 0.47, "HSE06": 0.35, "DD-PBE0": 0.02, "HISS": -0.02, "HSE06, relaxed": 0.3}, "searched as a hydroxyl beside two trapped electrons": {"r²SCAN": 0.43, "HSE06": 0.27, "DD-PBE0": -0.05, "HISS": 0.01, "HSE06, relaxed": 0.23}}, "stable_charge_at_the_conduction_edge,_before_any_hop": {"r²SCAN": "+1", "HSE06": "+1", "DD-PBE0": "−1", "HISS": "−1", "HSE06, relaxed": "+1"}, "those_methods_agree_on_it": false, "notes": ["In the second form at −1, the film doesn't go back once the defect is undone, but in r²SCAN stays 1.03 eV over where it began."], "note_on_the_runs": "A run of rough relaxations has up to four, with the time of all and the steps of the longest.", "run_times": ["rough r²SCAN relaxations of a search, in our DFT code, 60 runs (145 to 146 atoms): 78 to 2,324 s each on 4 vCPUs (AMD EPYC, Intel Xeon).", "relaxations with a learned potential, and not DFT, 2 runs (146 atoms): 5 s each on one shared H100.", "r²SCAN relaxation and single point, in our DFT code, 6 runs (145 to 146 atoms): 252 to 716 s each on 8 vCPUs (AMD EPYC, Intel Xeon).", "single points in HSE06, DD-PBE0, HISS, with the search for lower states, in our DFT code, 4 runs (145 to 146 atoms): 43 to 88 s each on one H100.", "HSE06 relaxation and single point, in our DFT code, 4 runs (145 to 146 atoms): 22 to 35 s each on one H100.", "r²SCAN force constants by finite differences, in our DFT code, 3 runs (146 atoms): 395 to 1,048 s each on 8 vCPUs (AMD EPYC, Intel Xeon).", "the molecule H₂ in each method, in our DFT code (2 atoms): 128 s on 8 vCPUs (AMD EPYC).", "single points in r²SCAN, HSE06, DD-PBE0, HISS, with the search for lower states, in our DFT code (145 atoms): 110 s on one H100.", "single points in HSE06, with the search for lower states, in our DFT code (145 atoms): 35 s on one H100."]}